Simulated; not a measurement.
{"formula": "BaSrYWO6", "space_group": "P2", "property": "orbital make-up of the electronic states", "method": {"name": "r²SCAN+U (U = 3 eV on W), with Löwdin's projections of the states", "program": "our DFT code", "known_error": "In our tests on eleven compounds of Cr to Ni, VASP's U, which acts on other orbitals than our DFT code's, gave the d states 1 to 9 points more of the valence edge, in one made the lowest empty state another band's, and moved the d states' centre up by up to 0.4 eV and the anion's p down by up to 0.6 in the five where those were compared, while another choice of orbitals often changes a share by 10 to 60% of itself."}, "notes": ["Our DFT code projects the states on free atoms' orbitals, made orthogonal by Löwdin's method, and our own script averages over energy, so counts and shares are approximate.", "A shell's centre is the mean energy of the middle 80% of its filled states, over all its element's atoms, and its marks are the means around their 10% and 90% points. Its count includes its share of the bonds, so a formally empty shell has one too.", "What a shell has below the lowest energy that is counted, as in the 2s bands of N, O and F, is left out, so its count can be short.", "Energies are from the valence-band top, and states are counted down to −12 eV, or −17 for Ba 5p. A shell may have gaps between its marks, so its centre is a mean and needn't be a level. Weight in a distant band can pull a mark far out, and the centre too.", "The U lowers the filled states of the shell that it acts on and raises the empty ones, so these figures depend on its size.", "The shares of the highest filled and the lowest empty state are means over any states that are degenerate with them. Those within 0.3 eV can differ, since a flatter band nearby can outweigh that state.", "The rest of the states lies in shells that aren't named, such as most elements' outer s, or in no orbital, as between the atoms. Most metals' empty p shells aren't projected on, so their neighbours' counts and shares take in part of that weight.", "The empty d shells of Ba and Sr are projected on for the shares, and not for the counts.", "The d shells of Ba, Sr and Y are wide enough to take in part of the neighbours' states, so their weight in the filled states can be too high.", "These states are calculated without spin–orbit coupling, which would split Ba 5p and W 5d.", "The remaining notes are on the crystal's structure and ground state.", "The gap in r²SCAN+U may be too narrow, but a U on Mo or W can also open a gap in a crystal that is really a metal.", "The magnetic orders were compared without spin–orbit coupling, which is strong on W, and can change which is lowest.", "r²SCAN+U can choose the wrong magnetic order, or give one to a crystal that really has none.", "A U can give moments to a compound with one d electron that really has none, as it does the metal SrVO₃, and VO₂, whose ions really pair.", "With a U, an order of the d orbitals can distort a crystal far more than it really does."], "caution": "The crystal's structure or ground state is in some doubt; see the notes after the results.", "values": {"filled_shells": {"Ba 5p": {"electrons_per_atom": 5.9, "centre_eV": -12.89, "lower_mark_eV": -13.1, "upper_mark_eV": -11.8}, "Y 4d": {"electrons_per_atom": 1.3, "centre_eV": -4.64, "lower_mark_eV": -6.4, "upper_mark_eV": -2.7}, "W 5d": {"electrons_per_atom": 3.2, "centre_eV": -5.35, "lower_mark_eV": -6.6, "upper_mark_eV": -0.6}, "O 2p": {"electrons_per_atom": 5.0, "centre_eV": -4.15, "lower_mark_eV": -6.2, "upper_mark_eV": -2.8}}, "shares_within_0.3_eV_of_the_valence_band_top_percent": {"W 5d": 51, "O 2p": 37, "Y 4d": 5, "Ba 5d": 2, "Sr 4d": 2, "the rest": 3}, "shares_within_0.3_eV_of_the_conduction_band_bottom_percent": {"W 5d": 64, "Y 4d": 17, "O 2p": 11, "Ba 5d": 3, "Sr 4d": 3, "the rest": 2}, "shares_of_the_highest_filled_state_percent": {"W 5d": 51, "O 2p": 40, "Ba 5d": 2, "Sr 4d": 2, "the rest": 5}, "shares_of_the_lowest_empty_state_percent": {"W 5d": 68, "Y 4d": 18, "O 2p": 6, "Ba 5d": 3, "Sr 4d": 3, "the rest": 2}, "other_spins_edge_below_the_valence_band_top_eV": 2.32, "other_spins_edge_above_the_conduction_band_bottom_eV": 0.43, "top_and_bottom_have_opposite_spins": false}, "structure": {"cell": {"a": 8.286, "b": 8.442, "c": 8.294, "beta": 90.11}, "sites": [["Ba", "1a", 0, 0, 0], ["Ba", "1b", 0, 0.008, 0.5], ["Ba", "1c", 0.5, 0.503, 0], ["Ba", "1d", 0.5, 0.0043, 0.5], ["Sr", "1a", 0, 0.5053, 0], ["Sr", "1b", 0, 0.502, 0.5], ["Sr", "1c", 0.5, 0.0084, 0], ["Sr", "1d", 0.5, 0.5115, 0.5], ["Y", "2e", 0.2502, 0.2562, 0.2496], ["Y", "2e", 0.2502, 0.7535, 0.7507], ["W", "2e", 0.2514, 0.2581, 0.7499], ["W", "2e", 0.2512, 0.7516, 0.2506], ["O", "2e", 0.0117, 0.2808, 0.7138], ["O", "2e", 0.0213, 0.7331, 0.2866], ["O", "2e", 0.2096, 0.731, 0.012], ["O", "2e", 0.2127, 0.2751, 0.9786], ["O", "2e", 0.2344, 0.0188, 0.762], ["O", "2e", 0.2335, 0.9916, 0.2398], ["O", "2e", 0.2744, 0.4939, 0.7319], ["O", "2e", 0.2752, 0.5167, 0.2666], ["O", "2e", 0.2838, 0.2486, 0.5207], ["O", "2e", 0.288, 0.7624, 0.4882], ["O", "2e", 0.4786, 0.7761, 0.21], ["O", "2e", 0.4879, 0.2327, 0.7913]], "relaxed_in": "r²SCAN+U (U = 3 eV on W)", "starting_structure": "a calculated one from the Materials Project"}, "ground_state": {"method": "r²SCAN+U", "program": "our DFT code", "energy_above_hull_meV_per_atom": 28, "magnetic_order": "ferromagnetic", "kind_of_order_is_decided_in_this_method": false}, "notes_on_the_results": {"notes": ["The highest energy at which Ba 5p holds most of the states is −12.59 eV, and the next band begins 5.50 eV above that.", "The remaining notes are on the crystal's structure and ground state.", "The crystal's relaxation began in space group P222 with 40 atoms in the primitive cell, and didn't keep that symmetry.", "The lowest calculated mixture of competing phases rests on the fitted energy of W, with which that metal's compounds are usually off by 0.1 eV for each of its atoms, and seldom by over 0.3. Alloys and other metal-rich compounds of W are left out in r²SCAN+U, and one of them might lower the mixture.", "The magnetic order is undecided, since the lowest states are too close to rank with confidence.", "The gap depends on the order: in r²SCAN+U and on the same k-points, another state, with opposed spins and no net moment, has a gap that is 0.23 eV wider.", "The electrons with a U may settle in several states, and this is the lowest that a search found in this cell."]}, "run_times": {"this_property": ["Our DFT code, r²SCAN+U single point with density of states, 2 runs (40 atoms, 3×3×3 k-mesh, 7×7×7 k-mesh for the density of states, spin-polarised): 12 to 17 min each on 16 vCPUs (Intel Xeon).", "Of these, the runs added for the analysis of the shells (methods run: r²SCAN+U) used 4.5 vCPU-hours.", "Of these, the runs added for the analysis of the band edges (methods run: r²SCAN+U) used 3.2 vCPU-hours.", "A calculation may also rest on runs that weren't added for it."]}}